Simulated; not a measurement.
{"formula": "Pd2ZrAl", "space_group": "Fm-3m", "property": "relaxed structure and ground state", "method": {"name": "B3LYP", "program": "dft", "in_general": "The crystal is relaxed with density functional theory in a plane-wave PAW code, using B3LYP, a hybrid functional that was fitted to molecules, with a fifth of exact exchange, with spin. DFT starts from a learned potential's guess (PET-MAD or PET-OMat) where that lies near the starting structure, and from the starting structure too where the guess goes far. A few collinear magnetic orders are tried wherever a moment survives, and the relaxation keeps the starting symmetry unless such an order lowers it. All this is at 0 K, for perfectly ordered crystals, without zero-point energy, spin–orbit coupling, a Hubbard U or long-range dispersion forces. Here r²SCAN relaxes each crystal first and searches its magnetic orders. B3LYP then relaxes it again on a coarser k-mesh, and its energy is corrected to the usual mesh by the change that r²SCAN shows between the two. In HSE06, where we tested it, that leaves an error of about 2 meV per atom in an insulator, and up to 20 in a metal. Where both functionals give a crystal no moments and a gap of over 0.15 eV, and r²SCAN shows that the coarser mesh displaces its structure, that is corrected in the same way."}, "notes": ["B3LYP began from r²SCAN's result, and ran on a coarser k-mesh. Its energy is corrected to the usual mesh by the change that r²SCAN shows between the two, which in a metal leaves it uncertain by 5 to 20 meV per atom."], "values": {"volume_Å3_per_atom": 17.14, "density_g_per_cm3": 8.02, "formation_energy_eV_per_atom": -0.928, "band_gap_eV": 0.0, "magnetic_order": "none"}, "structure": {"cell": {"a": 6.497}, "sites": [["Pd", "8c", 0.25, 0.25, 0.25], ["Zr", "4a", 0, 0, 0], ["Al", "4b", 0.5, 0.5, 0.5]], "relaxed_in": "B3LYP", "starting_structure": "a calculated one from the Materials Project", "before_relaxation": {"space_group": "Fm-3m", "cell": {"a": 6.425}, "sites": [["Pd", "8c", 0.25, 0.25, 0.25], ["Zr", "4a", 0, 0, 0], ["Al", "4b", 0.5, 0.5, 0.5]]}}, "notes_on_the_results": {"notes": ["Relaxed Pd₂ZrAl: space group Fm-3m, 4 atoms in the primitive cell, 17.14 Å³ per atom, 8.02 g/cm³", "Neighbours: Pd has 4 Zr at 2.81 Å, 4 Al at 2.81 Å and 6 Pd at 3.25 Å. Zr has 8 Pd at 2.81 Å and 6 Al at 3.25 Å. Al has 8 Pd at 2.81 Å and 6 Zr at 3.25 Å.", "Formation energy: −0.928 eV per atom, from fcc Pd (space group Fm-3m, ferromagnetic in the lowest state that our search found in B3LYP, unlike the real metal), hcp Zr (space group P6_3/mmc) and fcc Al (space group Fm-3m).", "Magnetism: no moments. No lower state with moments came from a search in r²SCAN, or from a start with high spins in B3LYP.", "r²SCAN had relaxed the crystal to 16.56 Å³ per atom.", "Band gap (B3LYP): none, so it is a metal."]}, "run_times": {"this_calculation": ["r²SCAN single point, 9 runs: from 4 s (4 atoms, 8×8×8 k-mesh, light settings) to 18 s (4 atoms, 15×15×15 k-mesh) on 4 vCPUs, summing to 75 s.", "r²SCAN relaxation, 2 runs (4 atoms, 4 steps): 6 s (8×8×8 k-mesh) and 12 s (15×15×15 k-mesh) on 4 vCPUs (AMD EPYC).", "B3LYP single point, 3 runs (4 atoms, 7×7×7 k-mesh): from 11 s to 31 s (spin-polarised) on 16 vCPUs (AMD EPYC), summing to 67 s.", "B3LYP relaxation (4 atoms, 7×7×7 k-mesh, 5 steps): 50 s on 16 vCPUs (AMD EPYC).", "Together these used 37 vCPU-minutes."]}}